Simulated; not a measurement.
{"formula": "PrZr2F11", "space_group": "Ibam", "property": "lattice thermal conductivity", "of": {"temperature_K": 600}, "method": {"name": "the phonons' Boltzmann equation with three-phonon, four-phonon and isotope scattering, and wave-like tunnelling between branches, on forces from r²SCAN", "program": "Our DFT code, phono3py 4.13 and FourPhonon 1.3, with our own scripts for the force constants", "known_error": "In our tests near 300 K, some in PBEsol, crystals that were too anharmonic for this method or had imaginary modes came out at 0.3 to 4 times the measured value."}, "notes": ["An element's sites are numbered in the order in which the structure lists them.", "Wavevectors q are in the reciprocal axes of the conventional cell.", "Our tests of these vibrations against measurement had no crystal with a partly filled 4f shell in the core.", "The remaining notes are on the crystal's structure and ground state.", "Pr is calculated as trivalent, with its 4f electrons held in the core, so their moment and levels are left out. Its PAW file is pslibrary's, regenerated with an added f projector that was set by agreement with VASP.", "Pr's filled 4f level can really lie above the anions' bands, and narrow the gap greatly.", "The gap in r²SCAN is usually too narrow, unless a real 4f level lies inside it."], "caution": "Some of these results are doubtful; see the notes after them.", "values": {"conductivity_W_per_m_K": null}, "structure": {"cell": {"a": 7.801, "b": 10.098, "c": 11.017}, "sites": [["Pr", "4a", 0, 0, 0.25], ["Zr", "8j", 0.1329, 0.3193, 0], ["F", "4d", 0.5, 0, 0], ["F", "8j", 0.13, 0.7193, 0], ["F", "16k", 0.1028, 0.1858, 0.1365], ["F", "16k", 0.2353, 0.0766, 0.3714]], "relaxed_in": "r²SCAN", "starting_structure": "a measured one from the Crystallography Open Database"}, "ground_state": {"method": "r²SCAN", "program": "our DFT code", "energy_above_hull_meV_per_atom": 10, "magnetic_order_without_4f_moments": "none"}, "notes_on_the_results": {"notes": ["The conductivity isn't settled, since at 600 K the calculated widths of its phonons are on average 15.1% of their frequencies, counting none as over 100%, and we trust this perturbation theory only up to 8%. Without four-phonon scattering, whose calculated rates are unsure once they are so high, the mean width would be 9.0%. The fitted force constants give no imaginary phonon.", "The solution itself came to 0.93 W/(m K), as a mean over directions. That and the figures below may be far off, and count as no values. In our tests, crystals that were too anharmonic mostly came out at 0.4 to 0.9 times their measured conductivities, but CuI at 4 times. The force constants were fitted to the forces in 50 randomly displaced supercells, with Born charges found by perturbation theory in our DFT code with r²SCAN.", "By direction, the solution came to 1.11 W/(m K) along a, 1.04 along b and 0.62 along c.", "The heat capacity is 2.55 MJ/(m³ K). In displacements as large as classical thermal motion's, the cubic forces are 24% of the harmonic ones. The strongest bonds set that figure, which says little of a loosely held atom. Over all the modes, most of which carry little heat, the phonons' widths are on average 15.1% of their frequencies, and would be 9.0% without four-phonon scattering. Four-phonon collisions make 36% of the scattering of those that carry the heat.", "Half of the heat is carried by phonons below 86 cm⁻¹, and nine tenths below 296, in a spectrum that reaches 646. Half is carried by free paths of over 0.49 nm, in modes that hold 4.0% of the heat capacity. Half is carried by phonons that are faster than 1.8 km/s, and half by those that live longer than 0.30 ps. These medians follow whichever modes still carry the heat, so more scattering can raise them.", "By frequency, in steps of 50 cm⁻¹ from zero, the shares of the heat are 29, 24, 15, 9, 7, 7, 3 and 1%, with 5% above 400. By branch, counted from the lowest at each wavevector, the first 6 carry 13, 11, 7, 6, 9 and 2%, and the other 78 together 53%.", "These are the 8 modes with the largest shares of the heat on this mesh of 250 wavevectors, each with its number of equivalent wavevectors, its frequency, speed and lifetime, and their joint share: branch 5 at q = (1/5, 0, 0), ×2, 56 cm⁻¹, 5.8 km/s, 1.8 ps, 4.4%; branch 1 at q = (0, 1/5, 1/5), ×4, 23 cm⁻¹, 2.6 km/s, 6.6 ps, 4.0%; branch 2 at q = (0, 0, 1/5), ×2, 22 cm⁻¹, 3.5 km/s, 6.1 ps, 3.6%; branch 2 at q = (1/5, 1/5, 0), ×4, 38 cm⁻¹, 3.2 km/s, 2.2 ps, 2.6%; branch 1 at q = (0, 0, 1/5), ×2, 19 cm⁻¹, 3.1 km/s, 4.5 ps, 1.9%; branch 1 at q = (0, 1/5, 0), ×2, 22 cm⁻¹, 3.1 km/s, 3.5 ps, 1.9%; branch 3 at q = (1/5, 0, 0), ×2, 33 cm⁻¹, 3.8 km/s, 1.6 ps, 1.7%; branch 2 at q = (0, 1/5, 1/5), ×4, 33 cm⁻¹, 3.4 km/s, 1.2 ps, 1.3%. The modes nearest Γ also stand for the longer waves that the mesh misses, so their shares, and those of the lowest frequencies, depend on the mesh. The four-phonon rates are sampled at random, so the lifetime and share of a mode that is scattered mostly that way can be far off.", "It would be 27% higher without four-phonon scattering, the same with one isotope of each element, and the same by relaxation times, which treat every collision as resisting the flow. Tunnelling between modes gives 74% of it, or 0.68 W/(m K), which is left out of the shares of the heat above. Our own correction for the longest sound waves, which phono3py's mesh samples poorly, gives 3% of the conductivity. In grains of 100 nm, whose walls scatter every phonon, it is 0.92 W/(m K), or 99% as much. That includes 0.68 W/(m K) of tunnelling, which was calculated again with the walls' scattering added to the modes' widths. Of the heat in those grains, tunnelling aside, half is carried below 93 cm⁻¹ and nine tenths below 298, and the lowest three branches carry 29%. With tunnelling, the conductivity within such a grain is 1.11 W/(m K) along a, 1.03 along b and 0.61 along c. Tunnelling isn't calculated again for the mean values without four-phonon scattering and with one isotope of each element, but is held at 0.68 W/(m K).", "By the fitted force constants, the lowest optical mode at Γ is 32 cm⁻¹, with 94% of its kinetic energy on F (62% on F3 and 18% on F4); and the lowest mode of the waves that double the cell, at q = (1/2, 0, 1/2), is 42 cm⁻¹, with 81% of its kinetic energy on F (46% on F3 and 28% on F4). Under 40 cm⁻¹ the fit can be off by tens of cm⁻¹, and can hide a weak instability. A mode can be low because its atoms are heavy, so these shares needn't show which atom is held most loosely.", "At 600 K its phonons are strongly damped. Heat then also shifts their frequencies, which is left out, and can change the value by a third or more. The 4f levels of Pr, which scatter phonons and hold heat in a real crystal, are left out.", "A separate calculation of its harmonic spectrum, by frozen waves, found no imaginary mode at its own wavevectors."]}, "run_times": {"this_property": ["Drawing of randomly displaced supercells: 2 s on 4 vCPUs (Intel Xeon).", "Our DFT code, r²SCAN single point, 54 runs: from 10 s (112 atoms, 2 k-points) to 31 s (112 atoms, 2×2×2 k-mesh) on 16 vCPUs (AMD EPYC), summing to 16 min.", "Our DFT code, r²SCAN DFPT permittivity and Born charges with their ground state (28 atoms, 3×3×3 k-mesh): 2.5 min on 16 vCPUs (AMD EPYC).", "phono3py and FourPhonon, phonon Boltzmann transport with three-phonon scattering and randomly sampled four-phonon processes, after a fit of force constants to given forces (28 atoms, 250 three-phonon q-points): 6.8 min on 16 vCPUs (AMD EPYC).", "Together these used 6.8 vCPU-hours."]}}